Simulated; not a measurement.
{"formula": "ErCuS2", "space_group": "Pnma", "property": "point defect", "of": {"defect": "Ni on Cu's site"}, "method": {"name": "r²SCAN supercell at one k-point, searched from several starting structures in PBEsol, corrected for its size, and set against HSE06's band edges", "program": "VASP 6.6.1, with our DFT code for the band edges and the permittivity, and pydefect 0.10.1 for the correction", "known_error": "Twenty-nine levels of Ti to Cu, nearly all in tetrahedral semiconductors, were 0.2 eV from measured ones on average, but both in gaps of over 3.5 eV were 0.8 too high; formation energies were 0.5 eV off for Schottky and Frenkel pairs, nearly all in halides, and a like calculation of neutral oxygen vacancies was 0.8 eV off."}, "notes": ["Charges from +3 to −1 were calculated, in a supercell of 64 atoms whose images lie 10.0 Å apart. There, at one mean-value k-point, away from Γ, VASP relaxed 23 defect structures with PBEsol, and then, with r²SCAN, the best at each charge that the defect held. A relaxation stops, often at its first step in the second functional, once it is predicted to gain under 4 meV more in the first or 8 meV in the second, and that gain is counted. One that runs out of steps may have up to 50 meV left. The size correction (after Kumagai and Oba) uses a static permittivity of 13.3 to 16.1 by axis.", "Aligned by the mean electrostatic potential, HSE06's valence-band top lies 0.63 eV below r²SCAN's, and its conduction-band bottom 0.10 eV above r²SCAN's, whose gap is 1.93 eV with the supercell's settings. The 4f electrons of Er are held in the core, so any band edge, level or trapping that they would bring is left out. Unless it is said below, a deep level stays put while those edges move, so its depth changes by that edge's shift.", "Where Ni has a partly filled d or f shell, its levels are less sure, since r²SCAN misplaces such a shell.", "The remaining notes are on the crystal's structure and ground state.", "Er is calculated as trivalent, with its 4f electrons held in the core, so their moment and levels are left out. Its PAW file is pslibrary's, regenerated with an added f projector that was set by agreement with VASP.", "r²SCAN puts Cu's and Ag's filled d levels too high, so such a compound's gap is typically 0.6 to 1.1 eV too narrow, and can close."], "caution": "Some of these results are doubtful; see the notes after them.", "structure": {"cell": {"a": 13.278, "b": 3.911, "c": 6.214}, "sites": [["Er", "4c", 0.1341, 0.25, 0.0003], ["Cu", "4c", 0.4556, 0.25, 0.1215], ["S", "4c", 0.2956, 0.25, 0.2595], ["S", "4c", 0.4603, 0.25, 0.744]], "relaxed_in": "r²SCAN", "starting_structure": "a measured one from the Crystallography Open Database"}, "values": {"host_band_gap_eV": 2.66, "stable_charges": [1, 0, -1], "transition_levels": [{"charges": "+1/0", "above_valence_band_eV": 0.75, "below_conduction_band_eV": 1.91}, {"charges": "0/-1", "above_valence_band_eV": 1.6, "below_conduction_band_eV": 1.05}], "formation_energy_with_fermi_level_at_valence_band_top_eV": {"+1": -0.16, "0": 0.58, "-1": 2.19}, "formation_energy_with_fermi_level_in_mid_gap_eV": 0.58, "growth_for_these_energies": {"favours_the_defect": "most", "chemical_potentials_from_elements_at_0_K_eV": {"Ni": -0.16, "Cu": 0.0}, "in_equilibrium_with": ["elemental Cu", "solid Er₂S₃ (structure by analogy)", "solid Ni₃S₂ from the Materials Project"]}, "unpaired_electrons": {"+1": 2, "0": 1, "-1": 0}, "capture_of_a_carrier": {"charge_before": -1, "captures": "hole", "zero_phonon_line_eV": 1.6, "relaxation_energy_eV": 0.35, "mean_phonon_energy_meV": 20, "huang_rhys_factor": 17.6, "classical_barrier_to_nonradiative_capture_eV": 1.1, "emission_peak_if_radiative_eV": 1.25, "emission_width_at_300_K_eV": 0.33}}, "ground_state": {"method": "r²SCAN", "program": "our DFT code", "energy_above_hull_meV_per_atom": 0, "magnetic_order_without_4f_moments": "none"}, "notes_on_the_results": {"notes": ["At a charge of +1, with two unpaired electrons and 68% of the atoms' spin on one Ni, it has 4 S at 2.29 to 2.32 Å and 2 Cu at 2.69 Å, where Cu had 4 S at 2.29 to 2.40 Å and 2 Cu at 2.74 Å. At a charge of 0, with one unpaired electron and 87% of the atoms' spin on one Ni, it has 4 S at 2.31 to 2.36 Å and 2 Cu at 2.69 Å, where Cu had 4 S at 2.29 to 2.40 Å and 2 Cu at 2.74 Å. At a charge of −1, it has 4 S at 2.27 to 2.47 Å and 2 Cu at 2.74 Å, where Cu had 4 S at 2.29 to 2.40 Å and 2 Cu at 2.74 Å, and lies 0.3 Å off the site.", "At a charge of −1 the defect can capture a hole from the valence-band top, which frees 1.60 eV. The atoms then move, by 3.2 amu^½ Å in mass-weighted distance, and give 0.35 eV to phonons, so the emission peaks at 1.25 eV. Of that relaxation, 0.12 eV is the correction for the cell's size, mostly for the ions' polarisation beyond it. The motion and its forces are only those within the cell. By the forces that set off that motion, the phonons' mean energy is 20 meV, and so the Huang–Rhys factor is 18. That makes the band 0.20 eV wide at half its height in the cold, and 0.33 eV at 300 K. The two states' parabolas cross 1.1 eV up, which is the classical barrier to capture without light. Any error in HSE06's gap passes into these energies. Stiff modes rule the phonons' mean energy, so the Huang–Rhys factor is a lower bound. This isn't the light of a transition within Ni's own d or f shells, which wasn't calculated. In our tests in GaN, this method's emission peaks were 0.15 to 0.9 eV too low.", "With the Fermi level at the valence-band top, the formation energy is 2.38 eV at a charge of +3. By these runs that charge is never stable, and in a larger cell the defect may not keep it.", "With the Fermi level less than 0.16 eV above the valence-band top, or less than 0.47 eV below the conduction-band bottom, its energy is below zero, so it would form until it had pushed the Fermi level back.", "Only the nearest neighbours are listed, so longer bonds may be left out. HSE06 often makes so wide a gap too narrow, by a few tenths of an eV or, in the widest, by over 2 eV, so levels may lie further from one edge or both than is given, and one just inside the true gap may be missed. The edges' error also passes into the formation energies of charged states, and of those with a shallow or localised carrier."]}, "run_times": {"this_property": ["Our DFT code, r²SCAN single point (16 atoms, 30 k-points): 10 s on 4 vCPUs (AMD EPYC).", "Our DFT code, HSE06 single point with band energies (16 atoms, 30 k-points, bands at 4 k-points): 2.3 min on 16 vCPUs (AMD EPYC).", "Our DFT code, r²SCAN single point with band energies (16 atoms, 64 k-points, bands at 4 k-points): 19 s on 4 vCPUs (AMD EPYC).", "Our DFT code, r²SCAN DFPT Γ-point phonons, permittivity and Born charges with their ground state (16 atoms, 48 k-points, 384-point k-mesh for the field's response in a reduced basis): 8.5 min on 16 vCPUs (AMD EPYC).", "pydefect, finite-size charge corrections, 26 runs: 1 to 3 s each on 4 vCPUs, summing to 53 s.", "Its runs, timed or not, include those on the perfect crystal, and any on an element, but not those behind its hull of competing phases."]}}